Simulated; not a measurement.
{"property": "capture of carriers at a defect's level", "host": "Hf₀.₅Zr₀.₅O₂ in hafnia's polar orthorhombic form, with Hf and Zr in alternate (001) planes", "formula": "HfZrO4", "space_group": "Pc", "defect": "F on a site of O next to Si on a site of Hf", "symbol": "F_O–Si_Hf", "level": "(-2/-3)", "lies_on": "site 1 of O's 4 kinds (1 Hf and 2 Zr at a mean 2.11 Å in the crystal)", "series": ["Capture at the levels of F_O–Si_Hf in Hf₀.₅Zr₀.₅O₂ in hafnia's polar orthorhombic form, with Hf and Zr in alternate (001) planes", "Capture at the (-2/-3) level of F_O in Hf₀.₅Zr₀.₅O₂ in hafnia's polar orthorhombic form, with Hf and Zr in alternate (001) planes, alone and with a neighbouring defect", "Capture at the (-2/-3) level of Si_Hf in Hf₀.₅Zr₀.₅O₂ in hafnia's polar orthorhombic form, with Hf and Zr in alternate (001) planes, alone and with a neighbouring defect"], "method": "Every value is calculated by DFT, and not measured, in our plane-wave PAW DFT code. Each is under its method's name: the screened hybrid HSE06; DD-r²SCAN, which is r²SCAN with a share of 1/ε∞ = 0.205 of unscreened exact exchange; the middle-range hybrid HISS; or plain r²SCAN, whose gap is too narrow. The cell has 144 sites, on r²SCAN's lattice, with one mean-value k-point and smooth cutoffs centred on 510 eV (HSE06 and HISS) and 570 eV (DD-r²SCAN and r²SCAN). Each charge's start came from a search of many sites, shapes and spins in r²SCAN and HSE06, on an earlier build. HSE06 relaxed those starts. To find two states that a downhill path joins, one charge's structure is then given the other charge and relaxed. Each method relaxed both states at those spins, and followed each along the line through the minima, with closed shells kept unpolarised. Lower electronic states were searched for at both minima's structures, and not at the other points. The points take a looser SCF tolerance than the default, which moved a test's energy by under 0.2 meV. Where the carrier leaves its orbital on the defect, the difference of the two curves is extended as a straight line. Levels have Kumagai and Oba's correction (Phys. Rev. B 89, 195205), and count from that method's own band edges. The ions beyond the cell are added, as a second vibration that a point charge displaces, to the relaxation energies, Huang–Rhys factors, light, barriers and cross-sections. Cross-sections follow Alkauskas, Yan and Van de Walle (Phys. Rev. B 90, 075202), on each method's anharmonic curves. All take HSE06's electron–phonon coupling with the bands within 26 meV of the edge, uncorrected for the cell's charge, and a point charge's Sommerfeld factor at HSE06's harmonic mean mass. That analysis is by our own code. There is no spin–orbit coupling, dispersion term, vibrational entropy or narrowing of the gap by vibrations.", "lab_check": {"result": "This kind missed most of the marks that were set before it was compared with measurements. Only its levels passed. The figures are HSE06's, mostly for Si, Ge and GaN, and no gate oxide or silicon nitride was checked.", "levels": "Passed in HSE06 and DD-r²SCAN, and missed in the other two. 55 of 57 were found, and missed by 0.13 eV on average (10% of the gap), and by up to 0.67. DD-r²SCAN's missed by 0.13, HISS's by 0.18 and r²SCAN's by 0.28. Differences within a host missed by 0.14 eV, which is 90% of their mean size, though those over 0.2 eV had the right sign in 93% of pairs. The only three in oxides (Ga₂O₃ and ZnO) were all about 0.4 eV too shallow (34 to 71% of their depth). HSE06's gaps of GaN and AlN are 8% too narrow, and the other hybrids' 5 to 16% too wide. Oxides' gaps may be further off.", "relaxation_energies": "Missed. 20 were too large by 0.17 eV on average (53% of the measured mean), as an offset and not a factor, and the other hybrids' were larger still. In GaN about 0.07 eV of that comes from how the measured ones are defined. Changes within a host were good to 28%, and those over 0.1 eV had the right sign in 96% of pairs. Ten phonon energies were 37% too low, largely as they leave out the ions beyond the cell.", "light": "Missed. All 16 energies were too low, by 0.45 eV on average (17%; DD-r²SCAN's missed by 12% and HISS's by 11%) and by up to 1.3 in ZnO, though changes over 0.2 eV within a host all had the right sign. Ten widths in GaN were within 11% on average, but their order was unreliable.", "cross_sections": "Missed badly. 30 of 44 got a value. The 16 that release under three times their relaxation energy were off by a median factor of 10, and by up to 10⁵. The other 14 were off by a median factor of about 6,000, and by up to 10¹⁰ or more, nearly all too low, as were all 7 at attractive centres.", "barriers": "Missed. The cross-sections' own had a value for only 11, which missed by 0.02 eV on average, or as much as their size. Of the 16 classical barriers on the curves, 8 were under 0.1 eV, and the rest were 0.12 to 2.3 eV. So a high barrier or a small cross-section here doesn't show that the real capture is slow."}, "known_error": "A random sample, of 69 levels of 25 defects, was repeated in HSE06 in a cell about twice as large, at one k-point. In gaps over 2 eV the levels moved by 0.3% of the gap on average, the relaxation energies by 1.5% of their mean and the barriers by 5% of theirs. In narrower gaps those were 1.3%, 7% and 27%, the last mostly in a few cases. Cross-sections typically moved under twofold, but at worst by over 10⁵ (in Ge). By the later, fuller set of those repeats, about one in nine distances between the minima, and one in seven Huang–Rhys factors, moved by 10% or more. Searching 26 crossings in all coordinates changed their barriers by about 20% of their mean, and lowered 5 by over 0.1 eV. In a small cell, VASP's HSE06 repeated 172 sums of the two relaxation energies to 0.3% of their mean in the wider gaps, and to 0.5% in the narrower. In one more it ended in another electronic state, and was 55% higher. A barrier that rests on an extended curve is rough. Searching 61 defects again, with three times the random moves, found a lower state at 7 of their 183 stable charges (4%).", "definitions": "Q is the mass-weighted distance along the straight line from the higher charge's minimum (x = 0) to the lower's (x = 1). A charge's relaxation energy is its energy at the other's structure above its own minimum. Its phonon energy is from the cell's curvature along Q about that minimum, and its Huang–Rhys factor counts the phonons in its relaxation. A barrier on the curves is the least classical energy at which the two states meet, with the carrier at its band's edge. Tunnelling or a crossing off the line can make a real activation energy far lower, and a repulsive centre's field adds to it. Marcus's is (released − λ)²/4λ, for the mean relaxation energy λ, where the two are within twofold. A capture is inverted if it releases more than the final charge's relaxation energy. Light's energies are vertical ones, between the level and that band's edge. They're given where they lie in the gap and both charges keep the carrier on the defect, and don't show that it glows. A width is at half height, for a Gaussian. It takes one vibration along the line for all those in the cell, and so is narrower than they would give wherever soft and stiff ones both take part. A cross-section is for direct capture by many phonons alone, into one final structure, and is the coefficient over √(3kT/m), with the density-of-states mass. It leaves out capture through excited or hydrogen-like states, other vibrations, Auger capture and light, so a real one can be far larger. The carrier is taken to be in its band, though many oxides trap holes by themselves. A host's atom between the sites, with an empty site beside it, has sometimes just swung aside by about 1 Å, with its bonds whole. A small v is a vacancy.", "notes_with_values_in_HSE06_unless_they_name_another_method": ["In this host HSE06 traps a hole with no defect, about 0.35 eV from its band's edge. So a defect binds one only by as much as its level is deeper than that.", "Some of these results are doubtful; see the notes after them."], "band_gap_eV": {"HSE06": 5.62, "DD-r²SCAN": 6.33, "HISS": 6.49, "r²SCAN": 4.47}, "level_above_valence_band_eV": {"HSE06": 5.38, "DD-r²SCAN": 5.89, "HISS": 6.19, "r²SCAN": 4.58}, "distance_between_the_minima_u½Å": {"HSE06": 2.12, "DD-r²SCAN": 2.15, "HISS": 2.24, "r²SCAN": 1.82}, "longest_move_of_an_atom_Å": {"HSE06": 0.1, "DD-r²SCAN": 0.11, "HISS": 0.11, "r²SCAN": 0.09}, "part_of_each_relaxation_energy_from_ions_beyond_the_cell_eV": 0.29, "states": [{"charge": -2, "net_spin_μB": 1, "structure_in_HSE06": "One F lies between the sites, with 2 Zr at 2.16 to 2.18 Å, 1 Hf at 2.38 Å, 6 O at 2.39 to 2.78 Å and 1 Si at 2.70 Å. One Si lies between the sites, with 2 O at 1.67 to 1.73 Å. A 7-fold site of Hf is empty, 2.86 Å from the F and 1.00 Å from the Si. A 3-fold site of O is empty, 1.04 Å from the F and 1.75 Å from the Si. The two empty sites are 2.13 Å apart. Those two atoms are 2.70 Å apart.", "relaxation_energy_eV": {"HSE06": 0.71, "DD-r²SCAN": 0.74, "HISS": 0.8, "r²SCAN": 0.59}, "phonon_energy_meV": {"HSE06": 28, "DD-r²SCAN": 28, "HISS": 29, "r²SCAN": 27}, "Huang_Rhys_factor": {"HSE06": 19.0, "DD-r²SCAN": 19.0, "HISS": 21.0, "r²SCAN": 15.0}}, {"charge": -3, "net_spin_μB": 0, "structure_in_HSE06": "One F lies between the sites, with 2 Zr at 2.16 to 2.17 Å, 1 Hf at 2.38 Å, 6 O at 2.40 to 2.77 Å and 1 Si at 2.70 Å. One Si lies 0.90 Å from a 7-fold site of Hf, with 2 O at 1.73 to 1.78 Å and 1 Hf at 2.91 Å. A 3-fold site of O is empty, 1.04 Å from the F and 1.77 Å from the Si. Those two atoms are 2.70 Å apart.", "relaxation_energy_eV": {"HSE06": 0.62, "DD-r²SCAN": 0.65, "HISS": 0.71, "r²SCAN": 0.5}, "phonon_energy_meV": {"HSE06": 26, "DD-r²SCAN": 27, "HISS": 28, "r²SCAN": 25}, "Huang_Rhys_factor": {"HSE06": 16.0, "DD-r²SCAN": 17.0, "HISS": 19.0, "r²SCAN": 12.0}}], "electron_capture": {"reaction": "F_O–Si_Hf(-2) + e⁻ → F_O–Si_Hf(-3)", "centre": "repulsive", "energy_released_eV": {"HSE06": 0.24, "DD-r²SCAN": 0.45, "HISS": 0.3, "r²SCAN": -0.11}, "barrier_on_the_curves_eV": {"HSE06": 0.07, "DD-r²SCAN": 0.02, "HISS": 0.07, "r²SCAN": 0.2}, "Marcus's_barrier_eV": {"HSE06": 0.07, "DD-r²SCAN": 0.02, "HISS": 0.07, "r²SCAN": 0.2}, "absorbed_light_that_frees_the_carrier_eV": {"HSE06": 0.95, "DD-r²SCAN": 1.18, "HISS": 1.1, "r²SCAN": 0.48}, "direct_multiphonon_cross_section_at_300_K_cm²": {"HSE06": 6.8e-19, "DD-r²SCAN": 4.3e-18, "HISS": 7.3e-19, "r²SCAN": 1.3e-21}, "its_range_among_the_hybrids_in_decades": 0.8, "in_HSE06": {"coupling_eV_per_u½Å": 0.036, "coupling_taken_at": "F_O–Si_Hf(-3)", "Sommerfeld_factor_at_300_K": 0.0004, "coefficient_at_300_K_cm³_per_s": 5.9e-12, "cross_section_cm²": {"150 K": 4e-20, "450 K": 2.8e-18}, "its_activation_energy_near_300_K_eV": 0.1}}, "hole_capture": {"reaction": "F_O–Si_Hf(-3) + h⁺ → F_O–Si_Hf(-2)", "centre": "attractive", "energy_released_eV": {"HSE06": 5.38, "DD-r²SCAN": 5.89, "HISS": 6.19, "r²SCAN": 4.58}, "barrier_on_the_curves_eV": {"HSE06": "over 2.5", "DD-r²SCAN": "over 2.5", "HISS": "over 2.5", "r²SCAN": "over 2.5"}, "Marcus's_barrier_eV": {"HSE06": "over 2.5", "DD-r²SCAN": "over 2.5", "HISS": "over 2.5", "r²SCAN": "over 2.5"}, "emitted_light_eV": {"HSE06": 4.67, "DD-r²SCAN": 5.15, "HISS": 5.39, "r²SCAN": 3.99}, "its_width_at_0_K_eV": {"HSE06": 0.45, "DD-r²SCAN": 0.46, "HISS": 0.47, "r²SCAN": 0.43}, "doubts_on_the_cross_section": "In HSE06 the capture releases over three times its relaxation energy, where one vibration gives far too little, and other routes usually take over. An attractive centre often captures much faster through its hydrogen-like states.", "direct_multiphonon_cross_section_at_300_K_cm²": {"HSE06": "under 1e-24", "DD-r²SCAN": "under 1e-24", "HISS": "under 1e-24", "r²SCAN": "under 1e-24"}, "in_HSE06": {"coupling_eV_per_u½Å": 0.0059, "coupling_taken_at": "F_O–Si_Hf(-2)", "Sommerfeld_factor_at_300_K": 27.0}}, "agreement_between_methods": {"the_level_lies": {"in the gap's upper half": "HSE06, DD-r²SCAN and HISS", "outside the gap": "r²SCAN"}, "the_lower_barrier_on_the_curves_is": {"the electron's": "HSE06, DD-r²SCAN, HISS and r²SCAN"}, "the_electron's_capture_is": {"not inverted": "HSE06, DD-r²SCAN, HISS and r²SCAN"}, "the_hole's_capture_is": {"inverted": "HSE06, DD-r²SCAN, HISS and r²SCAN"}, "range_of_λ_among_the_hybrids_as_percent_of_its_mean": 12}, "atoms_in_HSE06": {"orbital_that_takes_the_carrier": "By Löwdin's projections at x = 0.5 and one k-point, which can make like atoms differ, it has 48% on Si1 (mostly p), 12% on Hf2 (mostly d) and 12% on Zr1 (mostly d), and 4% on the half of the atoms that is furthest from the defect.", "bonds_and_near_distances_that_change_most_Å_from_-2_to_-3": ["O10–Zr1 2.247 → 2.340", "Hf2–O13 2.145 → 2.217", "O11–Hf2 2.155 → 2.220", "O1–Si1 1.673 → 1.733", "Zr1–O5 2.243 → 2.301", "O12–Hf2 2.212 → 2.270"], "columns": "atom | place at x = 0, in Å from the defect's middle | move to x = 1, in Å | moments at x = 0 and 1, in μB | Bader charges likewise", "nearest_atoms": ["F1 | 0.05 -0.02 1.60 | -0.01 -0.02 -0.01 | 0.00 0.00 | -0.83 -0.83", "Si1 | -0.04 0.33 -1.07 | 0.01 -0.10 -0.02 | 0.45 0.00 | 1.32 0.96", "O1 | -1.19 1.03 -2.07 | 0.02 0.07 0.00 | 0.05 0.00 | -1.55 -1.53", "O2 | 1.40 0.44 -2.02 | 0.04 0.01 -0.06 | 0.04 0.00 | -1.56 -1.54", "Zr1 | -0.58 2.04 1.35 | 0.06 -0.01 -0.06 | 0.11 0.00 | 2.62 2.51", "Zr2 | 2.09 -0.76 1.44 | -0.02 -0.02 -0.01 | 0.01 0.00 | 2.71 2.71", "O3 | -1.79 -1.71 0.16 | -0.02 -0.04 0.03 | 0.02 0.00 | -1.32 -1.31", "Hf1 | -0.24 -0.62 3.89 | -0.01 0.01 0.00 | 0.00 0.00 | 2.78 2.77", "O4 | 0.96 -2.18 -2.55 | 0.03 -0.04 -0.02 | 0.01 0.00 | -1.35 -1.35", "O5 | -1.14 1.13 3.32 | 0.01 0.00 -0.01 | 0.00 0.00 | -1.37 -1.37", "O6 | 1.08 -2.07 0.22 | 0.02 -0.09 0.03 | 0.02 0.00 | -1.34 -1.33", "O7 | 1.60 0.27 3.40 | 0.00 0.00 0.00 | 0.00 0.00 | -1.37 -1.37", "O8 | 0.82 -2.10 2.72 | -0.01 0.00 0.01 | 0.00 0.00 | -1.38 -1.38", "O9 | -2.00 -1.81 -2.56 | -0.01 -0.01 0.00 | 0.01 0.00 | -1.32 -1.33", "Hf2 | 2.32 2.08 -1.11 | -0.08 -0.04 0.04 | 0.10 0.00 | 2.71 2.60", "Zr3 | -0.58 2.07 -3.79 | 0.00 0.00 0.01 | 0.02 0.00 | 2.72 2.69", "O10 | -1.83 3.41 2.60 | 0.00 0.03 0.01 | 0.00 0.00 | -1.39 -1.39", "O11 | 4.07 1.04 -1.84 | 0.01 0.00 0.01 | 0.00 0.00 | -1.38 -1.38", "O12 | 3.63 3.38 0.11 | 0.00 0.01 0.01 | 0.00 0.00 | -1.39 -1.39", "O13 | 3.39 3.41 -2.41 | -0.01 -0.01 0.01 | 0.00 0.00 | -1.39 -1.40"]}, "curves_in_HSE06": {"columns": "x | Q in u½Å | the cell's energy in eV above its own minimum, of F_O–Si_Hf(-2) | of F_O–Si_Hf(-3). Brackets mark a point that the curve leaves out, as one charge's electrons are changing their state there or before it, and a dash one that wasn't obtained.", "points": ["-3.09 | -6.54 | 2.807 | –", "-1.89 | -4.00 | 1.318 | (1.864)", "-1.21 | -2.55 | 0.588 | (1.295)", "-0.57 | -1.22 | 0.137 | (0.763)", "0.00 | 0.00 | 0.000 | 0.338", "0.25 | 0.53 | 0.026 | 0.196", "0.50 | 1.06 | 0.106 | 0.089", "0.75 | 1.59 | 0.239 | 0.023", "1.00 | 2.12 | 0.427 | 0.000", "1.62 | 3.43 | 1.126 | 0.150", "2.24 | 4.74 | 2.143 | 0.609", "2.86 | 6.06 | 3.496 | 1.404", "3.52 | 7.45 | 5.254 | 2.601"]}, "repeats": {"HSE06_in_96_sites_at_one_k_point": {"level_above_valence_band_eV": 5.39, "distance_u½Å": 1.99, "relaxation_energies_eV": [0.72, 0.63], "barriers_eV": {"electron": 0.07, "hole": "over 2.5"}, "sum_of_that_cell's_own_two_relaxation_energies_at_those_structures_eV": {"HSE06 in our DFT code": 0.694, "HSE06 in VASP 6.6.1, at 600 eV": 0.692, "the RPA on HSE06's orbitals, in our DFT code, for which one k-point is rough, above all in a narrow gap": 0.72}}, "HSE06_in_312_sites_at_one_k_point": {"level_above_valence_band_eV": 5.43, "distance_u½Å": 2.11, "relaxation_energies_eV": [0.7, 0.6], "barriers_eV": {"electron": 0.08, "hole": "over 2.5"}, "cross_sections_at_300_K_cm²": {"electron": 2.9e-19, "hole": "under 1e-24"}}, "electron's_barrier_in_HSE06_by_a_search_in_all_coordinates_eV": "0.07"}, "host_crystal": {"primitive_cell_Å": ["0.0000 5.0511 0.0000", "-0.0077 0.0000 5.0781", "5.2654 0.0000 -0.0080"], "supercell_matrix": [[-2, 1, -1], [1, -2, -1], [-1, -2, 1]], "nearest_image_Å": 12.5, "means_over_directions_in_r²SCAN": {"optical_permittivity": 4.88, "static_permittivity": 23.6, "mean_longitudinal_optical_phonon_meV": 83}, "masses_of_one_band_and_valley_in_HSE06": {"electron": {"density_of_states": 1.8, "harmonic_mean": 1.8}, "hole": {"density_of_states": 2.5, "harmonic_mean": 1.7}}}, "notes_on_the_results": {"notes_with_values_in_HSE06_unless_they_name_another_method": ["In F_O–Si_Hf(-2), F has left its site.", "In F_O–Si_Hf(-3), F has left its site.", "In the search for starts F_O–Si_Hf(-3) had another spin within 0.1 eV, so its spin is undecided.", "In r²SCAN the level lies outside the gap, so one of the two charges would give up its carrier to a band."]}, "run_times": ["HSE06 relaxation and search for lower electronic states in our DFT code, 3 runs (144 atoms): 27 to 35 s each on one H100.", "HSE06 in our DFT code: both charges' relaxations, the points of both curves, and the searches for lower electronic states, 3 runs (96 to 312 atoms): 141 to 851 s each on one H100.", "HSE06 relaxation of the perfect supercell, and band edges in the primitive cell, in our DFT code, 2 runs (96 to 144 atoms): 12 to 24 s each on one H200.", "HSE06 electron–phonon couplings with the band edges in our DFT code, 2 runs (144 to 312 atoms): 137 to 725 s each on one H100.", "DD-r²SCAN in our DFT code: both charges' relaxations, the points of both curves, and the searches for lower electronic states (144 atoms): 346 s on one H100.", "DD-r²SCAN relaxation of the perfect supercell, and band edges in the primitive cell, in our DFT code (144 atoms): 31 s on one H200.", "HISS in our DFT code: both charges' relaxations, the points of both curves, and the searches for lower electronic states (144 atoms): 303 s on one H100.", "HISS relaxation of the perfect supercell, and band edges in the primitive cell, in our DFT code (144 atoms): 34 s on one H200.", "r²SCAN in our DFT code: both charges' relaxations, the points of both curves, and the searches for lower electronic states (144 atoms): 1,748 s on 32 vCPUs (AMD EPYC 9755).", "r²SCAN relaxation of the perfect supercell, and band edges in the primitive cell, in our DFT code (144 atoms): 30 s on 32 vCPUs (AMD EPYC).", "HSE06 relaxation of the perfect supercell, and band edges in the primitive cell, in our DFT code (312 atoms): 29 s on one H100.", "HSE06 search for the two states' crossing in all coordinates, in our DFT code (144 atoms): 258 s on one H100.", "two points in the RPA on HSE06's orbitals in our DFT code, in the small cell, 2 runs (96 atoms): 271 to 410 s each on one H100."]}